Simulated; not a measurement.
{"formula": "SrCaBr4", "space_group": "P2/m", "property": "spin–orbit splittings at the band edges", "method": {"name": "r²SCAN with spin–orbit coupling", "program": "dft", "known_error": "In our tests on 11 semiconductors with no atom heavier than tellurium, r²SCAN's split-off energies were typically 5% under the measured ones (in Carrier and Wei, arXiv:cond-mat/0403409), while its gaps are usually too narrow, and its spin splittings have had only one test against measurement (Sakano et al., arXiv:1205.3005)."}, "notes": ["The bands, and so the gap, were made self-consistent with spin–orbit coupling, with no atom moved.", "The crystal has an inversion, which with time reversal keeps every level twofold, so no band's spins are split.", "Coordinates of k are in the reciprocal axes of the conventional cell.", "The remaining notes are on the crystal's structure and ground state.", "The gap of a halide in r²SCAN+rVV10 is typically 25 to 35% too narrow, by our tests."], "caution": "Some of these results are doubtful; see the notes after them.", "structure": {"cell": {"a": 6.597, "b": 4.405, "c": 7.657, "beta": 112.59}, "sites": [["Sr", "1a", 0, 0, 0], ["Ca", "1f", 0, 0.5, 0.5], ["Br", "2m", 0.2518, 0, 0.7374], ["Br", "2n", 0.2533, 0.5, 0.265]], "relaxed_in": "r²SCAN+rVV10", "starting_structure": "a calculated one from the Alexandria database"}, "values": {"r²SCAN_gap_without_the_coupling_eV": 4.96, "r²SCAN_gap_with_the_coupling_eV": 4.88, "valence_top_at": "Γ", "conduction_bottom_at": "zone-boundary point k = (0.5, 0.5, −0.5)", "valence_spin_splitting_meV": 0, "valence_spin_splitting_coefficient_α_eV_Å": 0, "conduction_spin_splitting_meV": 0, "conduction_spin_splitting_coefficient_α_eV_Å": 0}, "ground_state": {"method": "r²SCAN+rVV10", "program": "dft", "energy_above_hull_meV_per_atom": 35, "magnetic_order": "none"}, "notes_on_the_results": {"notes": ["Without the coupling, the valence edge at Γ has three levels within 472 meV. With it, the second pair of levels there lies 382 meV lower than the first, and the third 575 meV lower. The closest fit to one threefold level has a split-off energy of 240 meV. That doesn't count as a value, since levels so far apart may be unrelated, and fit by chance.", "Without the coupling, the conduction edge isn't a threefold level that lies clear of the other bands, so it gets no split-off energy."]}, "run_times": {"this_property": ["r²SCAN single point, 2 runs (6 atoms): 8 s (48 k-points) and 10 s (200 k-points) on 4 vCPUs (Intel Xeon).", "r²SCAN single point with band energies, 3 runs (6 atoms, 48 k-points): from 9 s (bands at 11 k-points) to 10 s (bands at 21 k-points) on 4 vCPUs (Intel Xeon), summing to 29 s.", "r²SCAN+SOC single point with band energies (6 atoms, 48 k-points, with a search for the band edges over many further k-points): 7 s on 16 vCPUs (Intel Xeon).", "Together these used 5.0 vCPU-minutes."]}}